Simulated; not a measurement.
{"formula": "Ti6MnFe", "space_group": "I4/mmm", "property": "magnetic ground state among collinear orders", "method": {"name": "r²SCAN", "program": "dft", "known_error": "On metals with no moment on V to Ni or in an f shell in our tests, it told rightly whether a magnet has a net moment or is an antiferromagnet in 4 of 7, gave moments to 7 of 18 that have no magnetic order, and made weak magnets' moments several times too large. Its competing phases and elements may have used any of our builds. Put on one zero, their energies agreed within 0.13 meV per atom in nine of ten, but about one magnetic run in fifty ended in another state."}, "notes": ["The moments are spins alone, and a site's is that within a sphere whose radius is about 0.4 of its atom's shortest bond.", "A label such as Ti1 counts that element's sites, in the structure's order.", "r²SCAN puts the magnetic metals Cr, Fe and Co too low in energy beside many of their compounds, so one that has been made can seem unstable, most of all where that element is among its competing phases.", "r²SCAN can give a metal moments that are too large, or that the real one lacks, and can choose the wrong order."], "caution": "Some of these results are doubtful; see the notes after them.", "values": {"magnetic_order": "antiferromagnetic", "kind_of_order_is_decided_in_this_method": true, "net_moment_μB_per_formula_unit": 0.0, "site_moments_μB": {"Ti1": [0.75, -0.75], "Ti2": [0.03, -0.03]}, "list_of_orders": [{"order": "the ground state's order (spins opposed in all of the Ti1–Ti1 pairs at 2.99 Å and all at 6.70 Å)", "energy_meV_per_magnetic_atom": -28}, {"order": "spins opposed in all of the Ti1–Ti1 pairs at 2.99 Å and none at 6.70 Å (0.1 μB on Fe)", "energy_meV_per_magnetic_atom": -25}, {"order": "spins opposed in half of the Ti1–Ti1 pairs at 2.99 Å and none at 6.70 Å (0.3 μB on Ti and 0.3 μB on Fe)", "energy_meV_per_magnetic_atom": -2.1}, {"order": "no moments", "energy_meV_per_magnetic_atom": 0}]}, "structure": {"cell": {"a": 4.229, "c": 13.537}, "sites": [["Ti", "4e", 0, 0, 0.2481], ["Ti", "8g", 0, 0.5, 0.1061], ["Mn", "2a", 0, 0, 0], ["Fe", "2b", 0, 0, 0.5]], "relaxed_in": "r²SCAN", "starting_structure": "a calculated one from the Alexandria database"}, "ground_state": {"method": "r²SCAN", "program": "dft", "energy_above_hull_meV_per_atom": 51}, "notes_on_the_results": {"notes": ["By their coarse meshes of k-points, the list's energies can be several meV off.", "Spins are opposed in all of the Ti1–Ti1 pairs at 2.99 Å and in none at 4.23 Å. The spins form alternating (101) layers, 2.0 Å apart.", "This is the lowest state found from 15 collinear starts. The list's distances and energies, per magnetic atom, are from rougher runs with fewer k-points, on the structure relaxed from parallel spins. With the two compared states relaxed and with the full k-points, this state lies 75 meV per magnetic atom below the state whose large Mn and Fe spins are parallel. The atoms that count as magnetic here are 1/3 of the Ti."]}}